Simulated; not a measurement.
{"formula": "Y2Zn3Ga4Al", "space_group": "P-4m2", "property": "electric field gradients and quadrupole couplings", "method": {"name": "r²SCAN", "program": "dft", "known_error": "In our tests on 74 crystals, 83 quadrupole couplings of various elements lay typically 10% from the measured ones, and within 25% four times in five, though small ones can be far off."}, "notes": ["The gradients are for atoms at rest. Vzz is the tensor's principal value of largest size. A coupling is the size of eQVzz/h, for the isotope's tabulated quadrupole moment Q (Stone, IAEA, INDC(NDS)-0833, 2021). A site's number counts its element's sites in the structure's order."], "caution": "Some of these results are doubtful; see the notes after them.", "structure": {"cell": {"a": 4.104, "c": 10.75}, "sites": [["Y", "2g", 0, 0.5, 0.2538], ["Zn", "1a", 0, 0, 0], ["Zn", "2g", 0, 0.5, 0.6364], ["Ga", "1c", 0.5, 0.5, 0.5], ["Ga", "1d", 0, 0, 0.5], ["Ga", "2g", 0, 0.5, 0.8574], ["Al", "1b", 0.5, 0.5, 0]], "relaxed_in": "r²SCAN", "starting_structure": "a calculated one from the Alexandria database"}, "values": {"sites": {"Y": {"Vzz_1e21_V_per_m2": 3.64, "asymmetry": 0.03}, "Zn1": {"Vzz_1e21_V_per_m2": -2.27, "asymmetry": 0.0, "isotope": "67Zn", "quadrupole_coupling_size_MHz": 6.71, "highest_NQR_line_MHz": 2.01}, "Zn2": {"Vzz_1e21_V_per_m2": -1.17, "asymmetry": 0.21, "isotope": "67Zn", "quadrupole_coupling_size_MHz": 3.44, "highest_NQR_line_MHz": 1.02}, "Ga1": {"Vzz_1e21_V_per_m2": -6.32, "asymmetry": 0.0, "isotope": "69Ga", "quadrupole_coupling_size_MHz": 26.1, "highest_NQR_line_MHz": 13.1}, "Ga2": {"Vzz_1e21_V_per_m2": -6.41, "asymmetry": 0.0, "isotope": "69Ga", "quadrupole_coupling_size_MHz": 26.5, "highest_NQR_line_MHz": 13.3}, "Ga3": {"Vzz_1e21_V_per_m2": -1.21, "asymmetry": 0.93, "isotope": "69Ga", "quadrupole_coupling_size_MHz": 5.0, "highest_NQR_line_MHz": 2.84}, "Al": {"Vzz_1e21_V_per_m2": -1.39, "asymmetry": 0.0, "Vzz_axis": "along c", "isotope": "27Al", "quadrupole_coupling_size_MHz": 4.93, "highest_NQR_line_MHz": 1.48}}}, "ground_state": {"method": "r²SCAN", "program": "dft", "energy_above_hull_meV_per_atom": 14, "magnetic_order": "none"}, "notes_on_the_results": {"notes": ["By Löwdin's projections, Al's p orbital along the axis of Vzz holds 0.80 electrons, and the two across it 0.78 each on average. These counts move charge from anions to cations, so they compare only between sites with like neighbours, and to about 0.03 electron. In our tests an imbalance of under 0.2 electron followed the gradient poorly.", "At Y, Zn1, Zn2, Ga1, Ga2 and Ga3, a coarser mesh of k-points may change the gradient by up to a quarter, or by 0.04 × 10²¹ V/m² where it is small.", "Where the asymmetry is near 1, Vzz's sign and axis say little."]}, "run_times": {"this_property": ["r²SCAN single point with electric field gradients (10 atoms, 2,250 k-points): 24 s on 16 vCPUs (AMD EPYC).", "r²SCAN single point with electric field gradients (10 atoms, 968 k-points): 41 s on 4 vCPUs (AMD EPYC).", "r²SCAN single point (10 atoms, 486 k-points): 38 s on 4 vCPUs (AMD EPYC).", "Together these used 12 vCPU-minutes."]}}